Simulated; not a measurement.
{"formula": "La2Co5B4", "space_group": "C2/m", "property": "Bader charges", "method": {"name": "r²SCAN, with Bader's analysis of the density", "program": "our DFT code", "known_error": "In our tests on over 100 crystals, our DFT code's and VASP's mean charges of an element differed by 0.01 e in the median, and by about 0.3 e at most, in perchlorates, where our DFT code's match a calculation with all the electrons."}, "notes": ["Sites are numbered by element in the order of the structure's list, and are given only where an element's atoms differ by 0.05 e or more.", "A Bader charge is not an oxidation state: in a salt it's usually smaller, and in an alloy it also counts how the atoms share the space.", "Our own script averages the atoms' charges, and gives any maximum of the density on a bond between two like atoms of a non-metal or metalloid to those atoms.", "Electrons between the atoms, as in an electride, count as an atom's unless the density has a maximum there.", "The remaining notes are on the crystal's structure and ground state.", "r²SCAN puts the magnetic metals Cr, Fe and Co too low in energy beside many of their compounds, so one that has been made can seem unstable, most of all where that element is among its competing phases.", "r²SCAN can give a metal moments that are too large, or that the real one lacks, and can choose the wrong order."], "caution": "The crystal's structure or ground state is in some doubt; see the notes after the results.", "structure": {"cell": {"a": 9.776, "b": 5.188, "c": 6.702, "beta": 125.5}, "sites": [["La", "4i", 0.2801, 0, 0.8558], ["Co", "2a", 0, 0, 0], ["Co", "8j", 0.0772, 0.2505, 0.3789], ["B", "4i", 0.2238, 0, 0.3508], ["B", "4i", 0.4027, 0, 0.3605]], "relaxed_in": "r²SCAN", "starting_structure": "a calculated one from the Alexandria database"}, "values": {"mean_charges_e": {"La": 1.43, "Co": -0.12, "B": -0.57}, "charges_of_unlike_sites_e": {"Co1": -0.21, "Co2": -0.1, "B1": -0.52, "B2": -0.61}, "mean_basin_volumes_Å3": {"La": 19.5, "Co": 12.7, "B": 8.9}}, "ground_state": {"method": "r²SCAN", "program": "our DFT code", "energy_above_hull_meV_per_atom": 127, "magnetic_order": "ferromagnetic", "kind_of_order_is_decided_in_this_method": false}, "notes_on_the_results": {"notes": ["The remaining notes are on the crystal's structure and ground state.", "Another structure of this formula, one built by analogy with a form of La₂Rh₅B₄, in space group Fmmm, lies 82 meV per atom below the crystal.", "The magnetic order is undecided, since the lowest states are too close to rank with confidence."]}, "run_times": {"this_property": ["Our DFT code, r²SCAN single point with Bader charges (11 atoms, 768 k-points, spin-polarised): 47 s on 16 vCPUs (AMD EPYC)."]}}